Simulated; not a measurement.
{"formula": "LuFe4Al8", "space_group": "I4/mmm", "property": "magnetocrystalline anisotropy and orbital moments", "method": {"name": "r²SCAN with spin–orbit coupling, in the projected form, by second variation, summed by tetrahedra, without the spins' canting", "program": "dft", "known_error": "On 20 ferromagnetic metals in our tests, given their measured structures and orders, it had the measured easy direction for 16 and the anisotropy constant within a factor of two for 10, but another order can reverse its sign. r²SCAN has no unique form for spins that can tilt. On 60 random magnets with small cells, in the DFT code but with smearing, older PAW data and coarser k-meshes, the spin–orbit part in its multicollinear form, which we trust less, differed from the projected form's by a median of 21%, and had the other sign for 6."}, "notes": ["The anisotropy is for 0 K, and includes the dipolar energy. We haven't tested the orbital moments against measurements.", "An element's sites are numbered as they come in the structure.", "The remaining notes are on the crystal's structure and ground state.", "r²SCAN can give a metal moments that are too large, or that the real one lacks, and can choose the wrong order."], "values": {"anisotropy_constant_MJ_per_m3": -0.27, "anisotropy_energy_meV_per_magnetic_atom": -0.079, "easy_plane_at_right_angles_to": "c", "direction_is_clear_of_the_k_point_error": true, "field_that_turns_it_out_of_the_plane_T": 1.6, "spin_magnetisation_T": 0.43, "orbital_moments_μB": {"spins along c": {"Lu": -0.019, "Fe": 0.055, "Al1": -0.003}, "spins along a": {"Lu": -0.016, "Fe": 0.052, "Al1": -0.001}}}, "structure": {"cell": {"a": 8.656, "c": 4.982}, "sites": [["Lu", "2a", 0, 0, 0], ["Fe", "8f", 0.25, 0.25, 0.25], ["Al", "8i", 0.3401, 0, 0], ["Al", "8j", 0.2797, 0.5, 0]], "relaxed_in": "r²SCAN", "starting_structure": "a measured one from the Crystallography Open Database"}, "ground_state": {"method": "r²SCAN", "program": "dft", "energy_above_hull_meV_per_atom": 0, "magnetic_order": "ferromagnetic"}, "notes_on_the_results": {"notes": ["Spin–orbit coupling is added to the collinear state by second variation. In r²SCAN the spin moments within atomic spheres are Lu −0.11, Fe 1.96, Al1 −0.04, Al2 −0.05 μB.", "The spins lie in the plane at right angles to c. Along c they cost 0.079 meV per magnetic atom more, so K = −0.272 MJ/m³, to within about 0.012 from the k-points and how they are summed.", "In meV per magnetic atom, the energy along a less that along c is made of −0.109 from spin–orbit coupling in second variation with smearing, −0.003 from removing the smearing and +0.033 from the dipolar fields between the atoms (without a sample's shape). Half the change in each element's spin–orbit energy is Lu −0.029, Fe −0.083, Al +0.005. That splits what two elements cause together equally between them, and would add up to the first part if second order were exact.", "Orbital moments are means over a site's atoms, projected on orthogonalised (Löwdin) atomic orbitals, in second variation, and positive where parallel to the atom's spin.", "As a magnet it has no easy axis, and so no magnetic hardness.", "The dipolar part is summed over the spin density of the run without spin–orbit coupling. It leaves out each atom's field on itself, taking an atom to be all the points that lie nearest to it. With touching spheres as the atoms, it would be +0.032 meV per magnetic atom, in place of +0.033.", "In its projected form, r²SCAN sees the spin density only along the direction that is being tested, so a tilt of the spins away from that direction has no exchange field. Symmetry lets the spins cant when they lie along some of these directions. The projected form leaves out the energy of that canting, which can exceed the whole anisotropy, and reverse its sign.", "The finest k-mesh has 2,880 points. The directions' energies are summed on it by tetrahedra, which have no smearing but converge more slowly with the k-mesh. The density, the spin and orbital moments and the elements' shares have a Gaussian smearing of 0.1 eV. The PAW data and the cutoff, of 561 eV, are the defaults of the DFT code."]}, "run_times": {"this_property": ["r²SCAN single point (13 atoms, 360 k-points, spin-polarised): 73 s on 4 vCPUs (Intel Xeon).", "NumPy and SciPy, dipolar sum over the spin density: 24 s on 4 vCPUs (Intel Xeon).", "r²SCAN single point with force-theorem magnetic anisotropy, continued from the converged state (13 atoms, 360 k-points, 2,880-point k-mesh for the non-self-consistent bands, spin-polarised): 11 min on 4 vCPUs (Intel Xeon).", "Together these used 49 vCPU-minutes."]}}